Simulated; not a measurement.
{"formula": "BaC2O4", "space_group": "P-1", "property": "spin–orbit splittings at the band edges", "method": {"name": "r²SCAN with spin–orbit coupling", "program": "dft", "known_error": "In our tests on 11 semiconductors with no atom heavier than tellurium, r²SCAN's split-off energies were typically 5% under the measured ones (in Carrier and Wei, arXiv:cond-mat/0403409), while its gaps are usually too narrow, and its spin splittings have had only one test against measurement (Sakano et al., arXiv:1205.3005)."}, "notes": ["The bands, and so the gap, were made self-consistent with spin–orbit coupling, with no atom moved.", "The crystal has an inversion, which with time reversal keeps every level twofold, so no band's spins are split.", "Coordinates of k are in the reciprocal axes of the conventional cell.", "The remaining notes are on the crystal's structure and ground state.", "The gap in r²SCAN is typically 20 to 30% too narrow, by our tests."], "values": {"r²SCAN_gap_without_the_coupling_eV": 3.61, "r²SCAN_gap_with_the_coupling_eV": 3.61, "valence_top_at": "near k = (−0.44, 0.21, 0.33)", "conduction_bottom_at": "zone-boundary point k = (0, 0.5, 0)", "valence_spin_splitting_meV": 0, "valence_spin_splitting_coefficient_α_eV_Å": 0, "conduction_spin_splitting_meV": 0, "conduction_spin_splitting_coefficient_α_eV_Å": 0}, "structure": {"cell": {"a": 4.4, "b": 5.183, "c": 8.487, "alpha": 98.11, "beta": 92.24, "gamma": 93.36}, "sites": [["Ba", "2i", 0.1925, 0.9736, 0.2664], ["C", "2i", 0.3689, 0.4917, 0.56], ["C", "2i", 0.374, 0.3994, 0.021], ["O", "2i", 0.2312, 0.4611, 0.1443], ["O", "2i", 0.269, 0.2649, 0.5764], ["O", "2i", 0.2842, 0.7031, 0.6283], ["O", "2i", 0.3329, 0.1857, 0.9299]], "relaxed_in": "r²SCAN", "starting_structure": "a calculated one from the Open Quantum Materials Database"}, "ground_state": {"method": "r²SCAN", "program": "dft", "energy_above_hull_meV_per_atom": 77, "magnetic_order": "none"}, "notes_on_the_results": {"notes": ["Without the coupling, neither edge is a threefold level that lies clear of the other bands, so no split-off energy is given.", "The remaining notes are on the crystal's structure and ground state.", "The crystal's relaxation began in space group P-1 with 28 atoms in the primitive cell, and ended within 0.03 Å of a smaller cell in that group."]}, "run_times": {"this_property": ["r²SCAN+SOC single point with band energies (14 atoms, 60 k-points, with a search for the band edges over many further k-points): 14 s on 16 vCPUs (AMD EPYC)."]}}